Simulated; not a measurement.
{"formula": "Ba5As4", "space_group": "Cmce", "property": "spin–orbit splittings at the band edges", "method": {"name": "r²SCAN with spin–orbit coupling", "program": "dft", "known_error": "In our tests on 11 semiconductors with no atom heavier than tellurium, r²SCAN's split-off energies were typically 5% under the measured ones (in Carrier and Wei, arXiv:cond-mat/0403409), while its gaps are usually too narrow, and its spin splittings have had only one test against measurement (Sakano et al., arXiv:1205.3005)."}, "notes": ["The bands, and so the gap, were made self-consistent with spin–orbit coupling, with no atom moved.", "The crystal has an inversion, which with time reversal keeps every level twofold, so no band's spins are split.", "Coordinates of k are in the reciprocal axes of the conventional cell."], "caution": "The crystal's structure or ground state is in some doubt; see the notes after the results.", "values": {"r²SCAN_gap_without_the_coupling_eV": 0.83, "r²SCAN_gap_with_the_coupling_eV": 0.82, "valence_top_at": "Γ", "conduction_bottom_at": "zone-boundary point k = (0.5, 0.5, 0.5)", "valence_spin_splitting_meV": 0, "valence_spin_splitting_coefficient_α_eV_Å": 0, "conduction_spin_splitting_meV": 0, "conduction_spin_splitting_coefficient_α_eV_Å": 0}, "structure": {"cell": {"a": 16.849, "b": 8.544, "c": 8.618}, "sites": [["Ba", "4a", 0, 0, 0], ["Ba", "16g", 0.1469, 0.1689, 0.3357], ["As", "8d", 0.198, 0, 0], ["As", "8f", 0, 0.1051, 0.6042]], "relaxed_in": "r²SCAN+rVV10", "starting_structure": "a calculated one from the Open Quantum Materials Database"}, "ground_state": {"method": "r²SCAN+rVV10", "program": "dft", "energy_above_hull_meV_per_atom": 0, "magnetic_order": "none"}, "notes_on_the_results": {"notes": ["Without the coupling, neither edge is a threefold level that lies clear of the other bands, so no split-off energy is given.", "The remaining notes are on the crystal's structure and ground state.", "At its size, the gap in r²SCAN+rVV10 is typically 20 to 40% too narrow, by our tests, and can be under half the real one."]}, "run_times": {"this_property": ["r²SCAN single point, 2 runs (18 atoms): 14 s (3×3×3 k-mesh) and 38 s (72 k-points) on 4 vCPUs (AMD EPYC).", "r²SCAN single point with band energies, 3 runs (18 atoms, 36 k-points): from 13 s (bands at 15 k-points) to 21 s (bands at 63 k-points) on 16 vCPUs (AMD EPYC), summing to 52 s.", "r²SCAN+SOC single point with band energies (18 atoms, 36 k-points, with a search for the band edges over many further k-points): 37 s on 16 vCPUs (AMD EPYC).", "Together these used 27 vCPU-minutes."]}}